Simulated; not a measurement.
{"formula": "C7H12AgBrN2O7S", "space_group": "P-1", "property": "orbital make-up of the electronic states", "method": {"name": "r²SCAN+rVV10, with Löwdin's projections of the states", "program": "our DFT code", "known_error": "In our tests on 61 crystals, our DFT code and VASP agreed within 0.05 eV on a centre and 1 point on a share nine times in ten, but another choice of orbitals often changes a share by 10 to 60% of itself, and typically moves a centre by 0.1 eV, or by 0.3 for an early metal's d and 0.7 for a metal's p."}, "notes": ["Our DFT code projects the states on free atoms' orbitals, made orthogonal by Löwdin's method, and our own script averages over energy, so counts and shares are approximate.", "A shell's centre is the mean energy of the middle 80% of its filled states, over all its element's atoms, and its marks are the means around their 10% and 90% points. Its count includes its share of the bonds, so a formally empty shell has one too.", "What a shell has below the lowest energy that is counted, as in the 2s bands of N, O and F, is left out, so its count can be short.", "Energies are from the valence-band top, and states are counted down to −12 eV. A shell may have gaps between its marks, so its centre is a mean and needn't be a level. Weight in a distant band can pull a mark far out, and the centre too.", "The shares of the highest filled and the lowest empty state are means over any states that are degenerate with them. Those within 0.3 eV can differ, since a flatter band nearby can outweigh that state.", "The rest of the states lies in shells that aren't named, such as most elements' outer s, or in no orbital, as between the atoms. Most metals' empty p shells aren't projected on, so their neighbours' counts and shares take in part of that weight.", "These states are calculated without spin–orbit coupling, which would split Br 4p.", "The remaining notes are on the crystal's structure and ground state.", "r²SCAN+rVV10 puts Cu's and Ag's filled d levels too high, so such a compound's gap is typically 0.6 to 1.1 eV too narrow, and can close."], "values": {"filled_shells": {"Ag 4d": {"electrons_per_atom": 9.8, "centre_eV": -1.78, "lower_mark_eV": -3.4, "upper_mark_eV": -0.7}, "C 2p": {"electrons_per_atom": 2.5, "centre_eV": -5.5, "lower_mark_eV": -9.6, "upper_mark_eV": -1.5}, "O 2p": {"electrons_per_atom": 4.8, "centre_eV": -4.26, "lower_mark_eV": -8.3, "upper_mark_eV": -1.7}, "N 2p": {"electrons_per_atom": 4.3, "centre_eV": -6.9, "lower_mark_eV": -8.6, "upper_mark_eV": -3.2}, "H 1s": {"electrons_per_atom": 0.5, "centre_eV": -7.53, "lower_mark_eV": -9.2, "upper_mark_eV": -4.9}, "S 3p": {"electrons_per_atom": 1.4, "centre_eV": -7.31, "lower_mark_eV": -9.8, "upper_mark_eV": -5.2}, "Br 4p": {"electrons_per_atom": 5.0, "centre_eV": -2.87, "lower_mark_eV": -5.7, "upper_mark_eV": -1.4}}, "shares_within_0.3_eV_of_the_valence_band_top_percent": {"Ag 4d": 51, "O 2p": 17, "N 2p": 11, "C 2p": 5, "Br 4p": 2, "the rest": 14}, "shares_within_0.3_eV_of_the_conduction_band_bottom_percent": {"C 2p": 78, "O 2p": 16, "S 3p": 1, "the rest": 5}, "shares_of_the_highest_filled_state_percent": {"Ag 4d": 48, "O 2p": 15, "N 2p": 12, "C 2p": 7, "Br 4p": 5, "the rest": 12}, "shares_of_the_lowest_empty_state_percent": {"C 2p": 77, "O 2p": 18, "S 3p": 1, "the rest": 4}}, "structure": {"cell": {"a": 7.501, "b": 9.533, "c": 9.418, "alpha": 94.06, "beta": 105.17, "gamma": 94.17}, "sites": [["Ag", "2i", 0.0704, 0.3703, 0.1957], ["C", "2i", 0.1845, 0.1368, 0.027], ["C", "2i", 0.2383, 0.955, 0.8418], ["C", "2i", 0.2471, 0.9976, 0.9904], ["C", "2i", 0.2987, 0.824, 0.8076], ["C", "2i", 0.3122, 0.9083, 0.0997], ["C", "2i", 0.3637, 0.7361, 0.9176], ["C", "2i", 0.3675, 0.7788, 0.0624], ["O", "2i", 0.1029, 0.7678, 0.5327], ["O", "2i", 0.1292, 0.2131, 0.9228], ["O", "2i", 0.1734, 0.0365, 0.7341], ["O", "2i", 0.1875, 0.173, 0.1596], ["O", "2i", 0.3113, 0.3842, 0.4497], ["O", "2i", 0.3618, 0.6304, 0.6285], ["O", "2i", 0.4196, 0.8754, 0.58], ["N", "2i", 0.0623, 0.45, 0.7463], ["N", "2i", 0.2178, 0.1001, 0.4475], ["H", "2i", 0.1017, 0.3874, 0.8302], ["H", "2i", 0.02, 0.6136, 0.3413], ["H", "2i", 0.0837, 0.094, 0.4536], ["H", "2i", 0.1438, 0.1249, 0.7891], ["H", "2i", 0.1772, 0.484, 0.7157], ["H", "2i", 0.2185, 0.1, 0.3383], ["H", "2i", 0.2895, 0.0209, 0.4976], ["H", "2i", 0.2791, 0.198, 0.4956], ["H", "2i", 0.3208, 0.9416, 0.2137], ["H", "2i", 0.3163, 0.4763, 0.5029], ["H", "2i", 0.4124, 0.6364, 0.8897], ["H", "2i", 0.4258, 0.3822, 0.4189], ["S", "2i", 0.2945, 0.7721, 0.6222], ["Br", "2i", 0.4477, 0.6556, 0.2117]], "relaxed_in": "r²SCAN+rVV10", "starting_structure": "a measured one from the Crystallography Open Database"}, "ground_state": {"method": "r²SCAN+rVV10", "program": "our DFT code", "energy_above_hull_meV_per_atom": 168, "magnetic_order": "none"}, "run_times": {"this_property": ["Our DFT code, r²SCAN+rVV10 single point with density of states (62 atoms, 36 k-points, 288-point k-mesh for the density of states): 4.8 min on 16 vCPUs (Intel Xeon)."]}}